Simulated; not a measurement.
{"formula": "LaMg2Ag2", "space_group": "I4/mmm", "property": "electric field gradients and quadrupole couplings", "method": {"name": "r²SCAN", "program": "dft", "known_error": "In our tests on 74 crystals, 83 quadrupole couplings of various elements lay typically 10% from the measured ones, and within 25% four times in five, though small ones can be far off."}, "notes": ["The gradients are for atoms at rest. Vzz is the tensor's principal value of largest size. A coupling is the size of eQVzz/h, for the isotope's tabulated quadrupole moment Q (Stone, IAEA, INDC(NDS)-0833, 2021)."], "caution": "Some of these results are doubtful; see the notes after them.", "structure": {"cell": {"a": 4.317, "c": 12.821}, "sites": [["La", "2a", 0, 0, 0], ["Mg", "4d", 0, 0.5, 0.25], ["Ag", "4e", 0, 0, 0.3916]], "relaxed_in": "r²SCAN", "starting_structure": "a calculated one from the Open Quantum Materials Database"}, "values": {"sites": {"La": {"Vzz_1e21_V_per_m2": 3.15, "asymmetry": 0.0, "Vzz_axis": "along c", "isotope": "139La", "quadrupole_coupling_size_MHz": 15.7, "highest_NQR_line_MHz": 3.36}, "Mg": {"Vzz_1e21_V_per_m2": -0.8, "asymmetry": 0.0, "isotope": "25Mg", "quadrupole_coupling_size_MHz": 3.83, "highest_NQR_line_MHz": 1.15}, "Ag": {"Vzz_1e21_V_per_m2": -5.94, "asymmetry": 0.0}}}, "ground_state": {"method": "r²SCAN", "program": "dft", "energy_above_hull_meV_per_atom": 19, "magnetic_order": "none"}, "notes_on_the_results": {"notes": ["At Mg and Ag, a coarser mesh of k-points may change the gradient by up to a quarter, or by 0.04 × 10²¹ V/m² where it is small."]}, "run_times": {"this_property": ["r²SCAN single point with electric field gradients (5 atoms, 4,000 k-points): 12 s on 16 vCPUs (AMD EPYC).", "r²SCAN single point with electric field gradients (5 atoms, 1,728 k-points): 19 s on 4 vCPUs (AMD EPYC).", "Together these used 4.5 vCPU-minutes."]}}